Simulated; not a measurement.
{"formula": "SrPt4Ga6", "space_group": "P-6m2", "property": "optical response and colour of a metal", "method": {"name": "r²SCAN", "program": "dft", "known_error": "In our tests on 21 metals, its reflectance near 633 nm missed the measured one by 4 percentage points in the median, but by 19 to 28 in copper, TiN and AuAl₂, and in an earlier test by 38 in VN."}, "notes": ["The spectrum is that of independent particles, without local fields or spin–orbit coupling. The free electrons' damping isn't calculated, but taken as 0.1 eV. The transitions between bands are smeared by 0.1 eV, and their lifetimes, which would smooth peaks and dips, are left out.", "A reflectance is a flat surface's at normal incidence, and the colour is that of its mirror reflection in daylight. They and ε are means over polarisations. The film is free-standing and has that mean ε, and the sunlight is AM1.5G. The sphere is far smaller than the wavelength, and a value for a range is a mean over photon energy.", "The lowest plasmon is taken as the first energy at which ε₁ rises through zero with an ε₂ under 2, or under 5 if that zero is sharp. The strongest peak of energy loss can lie far higher. Over 8 eV ε₁ often grazes zero, so the plasmon can be many eV wide, and another zero could have counted. Its energy hasn't been tested against measurement."], "values": {"unscreened_plasma_energy_of_free_electrons_eV": 5.11, "least_unscreened_plasma_energy_over_polarisations_eV": 3.86, "polarisation_of_plasmon_and_onset": "along c", "lowest_plasmon_eV": 14.18, "interband_onset_eV": null, "reflectance_percent": {"450 nm": 53, "550 nm": 66, "633 nm": 69, "650 nm": 70}, "permittivity_at_633_nm": {"ε1": -12, "ε2": 16}, "interband_ε2": {"0.5 eV": 94, "0.75 eV": 78, "1 eV": 45, "1.25 eV": 37, "1.5 eV": 25, "2 eV": 15, "3 eV": 8.9, "5 eV": 7.9}, "plasmonic_quality_−ε1/ε2_at_633_nm": 0.76, "colour_CIELAB": {"L*": 85, "a*": 0, "b*": 11, "C*": 11}, "sunlight_absorbed_by_an_opaque_piece_percent": 31, "daylight_through_a_10_nm_film_percent": 31, "width_of_hyperbolic_range_eV": 0.0, "absorption_of_a_small_sphere_in_water_um2_per_um3": {"400 to 700 nm": 23, "700 to 1350 nm": 3.3}, "mean_interband_ε2_from_800_to_2500_nm": 54}, "structure": {"cell": {"a": 7.372, "c": 4.056}, "sites": [["Sr", "1a", 0, 0, 0], ["Pt", "1c", "1/3", "2/3", 0], ["Pt", "3k", 0.7954, 0.2046, 0.5], ["Ga", "3j", 0.5331, 0.4669, 0], ["Ga", "3k", 0.1972, 0.8028, 0.5]], "relaxed_in": "r²SCAN", "starting_structure": "a calculated one from the Alexandria database"}, "ground_state": {"method": "r²SCAN", "program": "dft", "energy_above_hull_meV_per_atom": 8, "magnetic_order": "none"}, "notes_on_the_results": {"notes": ["The free electrons' plasma energy is 5.11 eV (3.9 across c and 7.0 along c). The plasmon is given for light polarised along c, where the crystal conducts best. That polarisation's ε₁ first rises through zero at 3.35 eV, but with an ε₂ of 6.3 that is too damped to count as a plasmon. The lowest zero that is sharp, or has little loss, is the plasmon at 14.18 eV.", "For light polarised along c, the ε₂ of the transitions between bands is already over 1 at 0.3 eV, the lowest energy that is looked at, so no onset is given. A clear window, in which it stays under 1 just above the plasmon, is looked for only where the plasmon lies under 5 eV.", "At 633 nm, by axis, ε is −9.1 + 19i across c and −18 + 9.8i along c. Depending on the polarisation, it reflects 64% across c and 81% along c, a contrast of 17 points.", "The absorption of a small sphere of it in water has no strong, clear peak between 0.5 and 5 eV, but rises to 61 μm² per μm³ by 5 eV. The sphere's plasmon needs ε₁ near −3.5 and a small ε₂.", "From 3.35 eV to 4.34 eV, ε₁ is negative for one polarisation and positive for another, and that is the widest of several such stretches. But to count as hyperbolic it has to be larger in size than ε₂ in both, and no such range is 0.05 eV wide. Within that stretch it comes nearest at 4.12 eV, where ε is −1.6 + 7.7i across c and 1.6 + 8.2i along c."]}, "run_times": {"this_property": ["r²SCAN single point with independent-particle optics (11 atoms, 396 k-points, 165 bands, k·p interpolation between the k-points): 2.1 min on 4 vCPUs (AMD EPYC)."]}}